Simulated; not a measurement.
{"formula": "Zr4ZnAl", "space_group": "I422", "property": "electric field gradients and quadrupole couplings", "method": {"name": "r²SCAN", "program": "dft", "known_error": "In our tests on 74 crystals, 83 quadrupole couplings of various elements lay typically 10% from the measured ones, and within 25% four times in five, though small ones can be far off."}, "notes": ["The gradients are for atoms at rest. Vzz is the tensor's principal value of largest size. A coupling is the size of eQVzz/h, for the isotope's tabulated quadrupole moment Q (Stone, IAEA, INDC(NDS)-0833, 2021)."], "caution": "Some of these results are doubtful; see the notes after them.", "values": {"sites": {"Zr": {"Vzz_1e21_V_per_m2": 5.63, "asymmetry": 1.0, "isotope": "91Zr", "quadrupole_coupling_size_MHz": 23.9, "highest_NQR_line_MHz": 6.34}, "Zn": {"Vzz_1e21_V_per_m2": 3.47, "asymmetry": 0.0, "isotope": "67Zn", "quadrupole_coupling_size_MHz": 10.2, "highest_NQR_line_MHz": 3.07}, "Al": {"Vzz_1e21_V_per_m2": 1.67, "asymmetry": 0.0, "Vzz_axis": "along c (towards a neighbouring Zn)", "isotope": "27Al", "quadrupole_coupling_size_MHz": 5.9, "highest_NQR_line_MHz": 1.77}}}, "structure": {"cell": {"a": 7.017, "c": 4.978}, "sites": [["Zr", "8j", 0.152, 0.652, 0.25], ["Zn", "2a", 0, 0, 0], ["Al", "2b", 0, 0, 0.5]], "relaxed_in": "r²SCAN", "starting_structure": "a calculated one from the Alexandria database"}, "ground_state": {"method": "r²SCAN", "program": "dft", "energy_above_hull_meV_per_atom": 33, "magnetic_order": "none"}, "notes_on_the_results": {"notes": ["By Löwdin's projections, Al's p orbital along the axis of Vzz holds 0.95 electrons, and the two across it 0.97 each on average. These counts move charge from anions to cations, so they compare only between sites with like neighbours, and to about 0.03 electron. In our tests an imbalance of under 0.2 electron followed the gradient poorly.", "At Zr and Zn, a coarser mesh of k-points may change the gradient by up to a quarter, or by 0.04 × 10²¹ V/m² where it is small.", "Where the asymmetry is near 1, Vzz's sign and axis say little."]}, "run_times": {"this_property": ["r²SCAN single point with electric field gradients (6 atoms, 4,000 k-points): 15 s on 16 vCPUs (AMD EPYC).", "r²SCAN single point with electric field gradients (6 atoms, 13×13×13 k-mesh): 31 s on 4 vCPUs (AMD EPYC).", "r²SCAN single point (6 atoms, 720 k-points): 11 s on 4 vCPUs (AMD EPYC).", "Together these used 6.8 vCPU-minutes."]}}